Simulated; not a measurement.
{"formula": "Li3Y3USe8", "space_group": "R-3m", "property": "refractive index and optical absorption", "method": {"name": "r²SCAN+rVV10 by independent particles, moved to HSE06's gap, without excitons, local fields, phonons or spin–orbit coupling", "program": "dft", "known_error": "We have no test on magnets, and in our tests on 54 other crystals with direct gaps over 1.2 eV, it missed the refractive index measured below the gap by 3% on average."}, "notes": ["Spin–orbit coupling, which is left out, splits a partly filled f shell, and may change the gap and this spectrum markedly.", "The onsets share the error of HSE06's gap. We have no test on such magnets, and in our tests on four magnetic dioxides of actinides HSE06 missed the measured gap by 0.3 eV on average.", "The remaining notes are on the crystal's structure and ground state.", "A partly filled 5f shell has several states in r²SCAN, and a calculation can end in one that is up to 0.1 eV per atom above the lowest, with another gap and another ranking of the magnetic orders.", "The ground state's moments on uranium are the spins alone, without the orbital moments that spin–orbit coupling brings. The real moments on uranium, and their order, may be quite different, or they may vanish.", "r²SCAN puts the filled 5f levels of uranium too high and the empty ones too low, so the real gap may be much wider than r²SCAN's.", "With spin–orbit coupling a gap in r²SCAN+rVV10 is usually too narrow, so it needn't be nearer the real one than the gap without.", "r²SCAN+rVV10 can choose the wrong magnetic order, or give one to a crystal that really has none."], "caution": "Some of these results are doubtful; see the notes after them.", "structure": {"cell": {"a": 8.155, "c": 19.202}, "sites": [["Li", "9d", 0.5, 0, 0.5], ["Y", "9e", 0.5, 0, 0], ["U", "3a", 0, 0, 0], ["Se", "6c", 0, 0, 0.2487], ["Se", "18h", 0.1657, 0.8343, 0.0835]], "relaxed_in": "r²SCAN+rVV10", "starting_structure": "a calculated one from the Alexandria database"}, "values": {"refractive_index_at_long_wavelengths": 2.39, "electronic_permittivity": 5.72, "refractive_index_at_589_nm": 2.55, "refractive_index_at_589_nm_by_polarisation": {"across c": 2.61, "along c": 2.42}, "birefringence_at_long_wavelengths": 0.138, "birefringence_at_589_nm": 0.218, "abbe_number": null, "onset_of_direct_absorption_at_1_per_μm_eV": 2.32, "onset_above_band_gap_eV": 0.04, "onset_of_direct_absorption_at_10_per_μm_eV": 3.69, "direct_absorption_at_589_nm_per_μm": 0, "efficiency_of_an_ideal_solar_cell_0.5_μm_thick_by_direct_absorption_percent": 13.7}, "ground_state": {"method": "r²SCAN+rVV10", "program": "dft", "energy_above_hull_meV_per_atom": 22, "magnetic_order": "antiferromagnetic"}, "notes_on_the_results": {"notes": ["Every transition is moved up by 1.35 eV, which makes the least direct gap 2.28 eV, as in HSE06. That is also its band gap.", "The transition across r²SCAN+rVV10's least direct gap is forbidden or nearly so: its Kane energy 2|p|²/m is under 0.01 eV. The first transition at that point whose mean Kane energy is 1 eV or more lies 2.56 eV higher.", "Some polarisation reaches 1 per μm at 2.30 eV, and at 2.69 eV all of them do, a spread of 0.40 eV. By axis, it is first reached at 2.31 eV across c and 2.51 eV along c. In between, the strongest absorption falls back to 1.2 per μm, at 2.65 eV.", "Up to 9 eV, the mean ε₂, smoothed by 0.1 eV, has peaks of 0.38 at 2.4 eV, 8.2 at 5.1 eV and 9.3 at 7.5 eV.", "The mean index rises by 0.0928 from 656 to 486 nm, for an Abbe number of 16.7, which doesn't count, since the crystal absorbs at or near those wavelengths.", "Sunlight (AM1.5G) offers 9.3 mA/cm² above the band gap of 2.28 eV, of which a film 500 nm thick on a mirror, with no reflection at its front, absorbs 7.5. With only the radiative loss of a perfect absorber with that gap, a film's efficiency would be 13.7%. That is as uncertain as the absorption near the edge.", "The shift exceeds the gap that it corrects, so the strength of the absorption near the edge is uncertain. Where that absorption is strong, the index is uncertain too, even at long wavelengths. In a magnet one shift for all transitions is crude, and those within an ion's own shell, which colour many such crystals, are missing. Its magnetic order, with its orbitals, has less symmetry than the given structure, and so adds to any difference between polarisations. Domains, or warmth, would average that part out. With uranium, spin–orbit coupling could lower the edge by anything from almost nothing to about 1.2 eV, and no value from this spectrum is corrected for that. If p, d or f levels of uranium form a band edge, spin–orbit coupling mixes them, which can brighten a weak or forbidden transition, though not one that parity forbids, and can shrink the spread between polarisations. r²SCAN+rVV10 misplaces the f levels of uranium, so the transitions from or to them are unreliable.", "The order of its spins splits polarisations that the given structure makes alike, so the spread of the onsets is unsure, and the birefringence may owe something to that order.", "The remaining notes are on the crystal's structure and ground state.", "A distortion to a lower symmetry shifts atoms by up to 0.02 Å, which is averaged out in the structure that is given.", "The ground state's band edges weren't searched for again with spin–orbit coupling, so its gap with that may be too wide."]}, "run_times": {"this_property": ["HSE06 single point with band energies, with its SCF unconverged (30 atoms, 12 k-points, bands at 6 k-points, spin-polarised): 5.5 min on 32 vCPUs (Intel Xeon).", "HSE06 single point with band energies, 2 runs (30 atoms, 12 k-points, bands at 6 k-points, spin-polarised): 56 to 89 min each on 32 vCPUs (Intel Xeon).", "PBEsol+U single point, 2 runs (30 atoms, 4 k-points, spin-polarised): 73 s to 18 min each on 4 vCPUs (Intel Xeon).", "PBEsol+U search for the lowest filling of the orbitals (30 atoms, 4 k-points, spin-polarised, light settings): 16 min on 4 vCPUs (Intel Xeon).", "r²SCAN+rVV10 single point with independent-particle optics, with its SCF unconverged, 3 runs (30 atoms, 60 k-points, spin-polarised): from 14 min to 34 min (both of those: 1 k-point for the optics, 98 empty bands) on 16 vCPUs (Intel Xeon), summing to 75 min.", "r²SCAN+rVV10 single point with independent-particle optics, 2 runs (30 atoms, 60 k-points, spin-polarised): 39 min (1 k-point for the optics, 98 empty bands) and 1.9 h (188 empty bands, k·p interpolation between the k-points) on 32 vCPUs (Intel Xeon).", "Together these used 184 vCPU-hours."]}}